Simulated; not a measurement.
{"film": "amorphous In–Ga–Zn oxide (In:Ga:Zn = 1:1:2)", "defect": "one added H", "method": "Plane-wave PAW DFT in VASP 6.6.1, with the potentials In_d, Ga_d_GW, Zn, O and H, at 450 eV, in a periodic amorphous cell of about 72 metal atoms, made self-consistent at the one k-point (¼, ¼, ¼). Each run begins with a rough one in PBEsol, which in a charged cell gives a BRMIX warning, as it starts from neutral atoms. Every run is a single point at a structure that r²SCAN relaxed in our DFT code, in a cell that a learned potential had quenched. A defect's structure is a minimum from a search about one site. It needn't be the lowest there, nor its charge the stable one. The cell has one defect for about 100 O, and a uniform background cancels any charge. Its O are matched to the perfect film's by the least movement, which also names any vacant site, and a distance from the defect is from the nearest of that site and its H. r²SCAN and LAK are meta-GGAs, and HSE06 is a screened hybrid. A shift is a core electron's binding energy, as XPS sees it, less its element's mean in the perfect cell. An initial-state shift has no hole, and is that of the depth of r²SCAN's 1s level, for the metals too. A shift with the hole comes from the cost in total energy of taking an electron from one atom's O 1s, In 3d, Ga 2p or Zn 2p shell and out of the cell, while the valence electrons relax, without spin, and the atoms and the other core electrons are held. That cost less the 1s level's depth is set against its mean over eight O, or two atoms of that metal, drawn at random from the perfect cell, and the difference is added to the initial-state shift. A defect's cell is aligned with the perfect one on the levels of the half of the atoms that lie furthest from the defect. The atoms described are any hydroxyl's O, the nearest metal to any H on metal and, where electrons are trapped, the nearby metal or pair of metals whose spheres gain most s electrons in r²SCAN. Beside an H, those must also match the metals that hold the electrons in our DFT code. If that leaves no O or no metal, the most changed one is added, which is that within 4 Å whose 1s level the defect moves most, up or down. In, Ga and Zn count as bonded to O within 2.65, 2.35 and 2.5 Å, and to H within 2.45, 2.2 and 2.25, and H to O within 1.3.", "film's_making": "The film is modelled by 8 cubic, periodic and stoichiometric cells of 162 atoms, with no surface and no hydrogen of their own. A learned potential cooled each from a melt, at 30 K/ps from 1,900 to 700 K, at no pressure. Most compositions were cooled more slowly, but those like this one then tend to crystallise. r²SCAN relaxed the cells to zero pressure, though a cube keeps a shear stress of about 1 GPa, and aged them: it put a vacancy (neutral, and +2) or a proton at each O, or a hydride beside each metal atom, relaxed, undid that and relaxed again, and kept any form that was over 0.04 eV lower with no O–O or metal–metal bond. A wider search can still find lower ones. A sputtered or ALD film isn't made so, and its structure may differ.", "known_errors": "An initial-state shift can have the wrong sign beside a defect: in our first 450 or so defects, r²SCAN's hole added 0.4 to 1.0 eV at a hydroxyl, and took 0.3 to 1.0 eV from a metal with trapped electrons, 0.2 ± 0.1 from a hydride's metal and 0.1 ± 0.2 from an O beside a vacancy. Beside a charged defect that was alone, with no free carriers, the shifts would be roughly 0.2 eV higher for each positive charge and lower for each negative one, which can be 100% of them, and that isn't added. The few drawn atoms leave the zero of the shifts with a hole unsure by about 0.04 eV, or 8% of a shift of 0.5 eV. In five defects' cells, a cutoff of 600 eV or four k-points moved r²SCAN's shifts by at most 0.01 eV, or 2% of their mean size. Between gases, such shifts were within about 5% of those of PySCF with all electrons, though each metal had only two or three gases. No larger cell was tried, and no second code has repeated a film.", "lab_check": "Against hydroxyls' measured O 1s shifts in eight crystalline hydroxides and oxyhydroxides, r²SCAN's were 14% (0.16 eV) off on average, mostly too small, which passes our bar of 25%. LAK's and HSE06's were 12% off. In amorphous InGaZnO₄, ZnGa₂O₄ and ZnAl₂O₄, seven separations of O 1s from a metal's line, less the same in that metal's own oxide, were 92% (0.23 eV) off in r²SCAN, which misses that bar, though the sources themselves scatter by 0.1 to 0.3 eV. The shifts of metal–metal bonds in GaSe and InSe had the right sign and were 33% too small, but are too few for a test. No shift at a vacancy or a hydride was checked.", "series": "XPS shifts: added H atoms in amorphous In–Ga–Zn oxide (In:Ga:Zn = 1:1:2)", "cell": {"name": "cell 1, site 73", "atoms_with_no_defect": "In18 Ga18 Zn36 O90", "side_Å": 12.81, "film's_density_g/cm³": 5.67}, "charge": "−1", "hydrogen_is": "a hydroxyl", "atoms_within_4_Å_of_the_defect_or_described_below,_by_their_numbers_in_this_cell,_xyz_in_Å": "H 162: 0.00 0.00 0.00; O 160: 0.02 0.35 0.91; O 151: 1.41 -1.59 -0.30; Zn 65: 0.72 -1.62 1.51; Zn 59: 1.17 1.99 0.64; In 16: -2.15 0.68 1.19; O 73: -2.16 -1.35 0.52; O 134: -2.05 1.40 -0.90; O 83: 1.85 1.65 -1.14; Zn 47: 2.64 -0.14 -0.76; Zn 55: -1.69 0.53 -2.50; O 159: -0.25 3.31 0.81; Ga 24: 1.55 -3.04 -1.38; Zn 49: -1.38 3.32 -0.82; O 101: -1.60 1.94 2.80; O 157: -2.19 -1.38 -2.74; O 143: -0.48 -3.17 2.02; In 15: 1.26 -0.56 -3.57; In 7: 2.35 -0.28 3.08; O 131: -0.27 0.77 -3.80; In 11: -3.13 -2.12 -1.01; Zn 56: -2.24 -2.33 2.23; O 141: 3.88 -0.08 0.77; O 126: 0.67 -2.57 -2.97", "about_this_form": ["A wider search in r²SCAN has since found a lower form at this site and charge.", "Its H is bonded as at charge +1, and metals nearby trap the two further electrons. Except in Ga-rich films with no In, such forms nearly always lie over their site's form at +1 in HSE06, even with the Fermi level at the conduction edge."], "atoms": [{"line": "O 1s of atom 160", "is": "a hydroxyl's O", "neighbours_(and_how_many_O_each_metal_has)": "Zn at 2.03 Å (4 O), Zn at 2.17 Å (3 O), In at 2.22 Å (6 O); H at 0.971 Å", "from_the_defect_Å": 0.97, "in_the_perfect_film": "Zn at 1.94 Å (4 O), Zn at 1.97 Å (4 O), In at 2.17 Å (6 O)", "moved_from_there_Å": 0.96, "initial-state_shift_in_r²SCAN_eV": 0.54, "of_which_the_change_from_the_perfect_film_eV": 0.75, "shift_with_the_hole_eV": {"r²SCAN": 1.05, "LAK": 1.15, "HSE06": 1.05}}, {"line": "In 3d of atom 7", "is": "a metal with a share of the trapped electrons", "neighbours": "O at 2.14, 2.14 and 2.29 Å; nearest metal Zn at 2.63 Å", "from_the_defect_Å": 3.89, "in_the_perfect_film": "O at 2.10, 2.13, 2.17, 2.32, 2.32 and 2.39 Å; nearest metal Zn at 3.06 Å", "moved_from_there_Å": 0.5, "s_electrons_gained_in_r²SCAN": 0.23, "initial-state_shift_in_r²SCAN_eV": 0.33, "of_which_the_change_from_the_perfect_film_eV": 0.02, "shift_with_the_hole_eV": {"r²SCAN": -0.25, "LAK": -0.24, "HSE06": -0.26}}, {"line": "Zn 2p of atom 65", "is": "a metal with a share of the trapped electrons", "neighbours": "O at 1.94, 2.02 and 2.17 Å; nearest metal In at 2.63 Å", "from_the_defect_Å": 2.33, "in_the_perfect_film": "O at 1.91, 1.97, 2.02 and 2.10 Å; nearest metal Zn at 2.82 Å", "moved_from_there_Å": 0.72, "s_electrons_gained_in_r²SCAN": 0.06, "initial-state_shift_in_r²SCAN_eV": 0.65, "of_which_the_change_from_the_perfect_film_eV": 0.64, "shift_with_the_hole_eV": {"r²SCAN": 0.07, "LAK": 0.02, "HSE06": 0.04}}], "other_atoms_within_4_Å": {"columns": "the atom (and its neighbours), its distance from the defect in Å, its initial-state shift in r²SCAN, and the change in that from the perfect film, in eV", "rows": ["O 151 (GaZn2) 2.15 -0.26 0.03", "Zn 59 (4 O) 2.40 0.07 0.03", "In 16 (6 O, was 5 O) 2.55 -0.43 -0.57", "O 73 (In2Zn, was In2Zn2) 2.60 -0.58 -0.77", "O 134 (InZn3) 2.65 -0.21 -0.23", "O 83 (GaZn2) 2.73 -0.30 -0.13", "Zn 47 (4 O) 2.75 -0.16 -0.04", "Zn 55 (4 O) 3.06 0.20 -0.09", "O 159 (GaZn3) 3.42 -0.31 -0.23", "Ga 24 (4 O) 3.68 -0.29 0.05", "Zn 49 (4 O) 3.69 -0.55 -0.10", "O 101 (InGaZn) 3.76 -0.62 -0.32", "O 157 (In2Zn2) 3.77 0.13 -0.06", "O 143 (InZn3) 3.79 0.48 0.04", "In 15 (4 O) 3.83 0.59 -0.03", "O 131 (In3Zn) 3.89 0.59 0.00", "In 11 (5 O) 3.92 -0.11 -0.38", "Zn 56 (4 O) 3.92 -0.11 -0.36", "O 141 (Ga2Zn, was InGa2Zn) 3.96 0.23 -0.36", "O 126 (InGaZn2, was InGaZn) 3.98 0.30 0.17"]}, "initial-state_shifts_in_r²SCAN_of_the_cell's_89_O_other_than_a_hydroxyl's": {"mean_change_from_the_perfect_film_of_the_11_within_4_Å_eV": -0.17, "greatest_eV": {"here": 0.76, "at_the_same_sites_in_the_perfect_film": 0.79}, "number_over_+0.8_eV": {"here": 0, "at_the_same_sites_in_the_perfect_film": 0}}, "rough_addition_to_the_shifts_beside_the_defect_if_it_were_alone,_with_no_background_or_free_carriers,_as_a_point_charge_in_the_film's_calculated_static_permittivity_eV": -0.23, "mean_seconds_for_one_hole_on_16_vCPUs,_with_the_last_two_starting_from_r²SCAN's_orbitals": {"the start in PBEsol": 273, "r²SCAN": 442, "LAK": 543, "HSE06": 3013}, "run_times": ["r²SCAN ground state, with core levels and field gradients, in VASP, 2 runs (162 to 163 atoms): 581 to 710 s each on 16 vCPUs (AMD EPYC, Intel Xeon).", "single points with a core hole in r²SCAN, then LAK, then HSE06, in VASP, 3 runs (163 atoms): 3,991 to 4,721 s each on 16 vCPUs (AMD EPYC).", "LAK ground state, with core levels and field gradients, in VASP (163 atoms): 787 s on 16 vCPUs (Intel Xeon).", "HSE06 ground state, with core levels and field gradients, in VASP (163 atoms): 4,293 s on 16 vCPUs (AMD EPYC)."]}